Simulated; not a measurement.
{"material": "amorphous Hf₄₄Zr₃₈Y₁₈ oxide", "nominal_atomic_percent": {"Hf": 15.12, "O": 65.64, "Y": 6.19, "Zr": 13.06}, "how_its_cells_were_made": "The learned potential PET-MAD-S 1.6 cooled 6 melts of about 99 atoms (starting temperature 4000 to 4500 K) at 95 to 290 K/ps, with its pressure corrected to DFT's, to 45% of their starting temperature, and then to 300 K in a few ps. VASP, in r²SCAN+rVV10 without spin, then relaxed each glass's atoms and volume at 0 K. Springs kept the hot anions from pairing. So fast a quench leaves more disorder than a real glass has, and the composition may really crystallise or unmix.", "cell": "Number 4 of 6. One cell's values scatter about the glass's.", "atoms_in_the_cell": {"Hf": 15, "O": 65, "Y": 6, "Zr": 13}, "structure": {"method": "A learned potential's quench, last relaxed in r²SCAN+rVV10 by our DFT code.", "cubic_cell_side_angstrom": 10.751, "positions_angstrom": {"Hf": [[8.17, 0.76, 9.61], [6.97, 4.98, 5.97], [9.3, 3.5, 0.85], [10.74, 4.68, 4.11], [3.57, 5.03, 4.69], [1.63, 7.26, 7.48], [9.21, 6.29, 8.82], [2.81, 3.52, 7.94], [6.28, 6.97, 2.97], [9.96, 10.75, 6.51], [6.16, 10.2, 1.03], [0.12, 9.08, 9.91], [3.78, 8.97, 9.51], [4.42, 7.84, 5.65], [7.29, 9.7, 4.64]], "O": [[4.08, 1.09, 5.75], [4.22, 10.45, 0.12], [7.22, 6.7, 9.03], [3.1, 9.29, 5.15], [8.53, 9.25, 6.3], [0.72, 3.93, 5.91], [4.43, 0.07, 8.35], [5.84, 9.1, 6.54], [8.24, 10.15, 0.22], [6.51, 0.7, 5.08], [7.62, 6.89, 1.3], [5.21, 5.76, 1.41], [2.43, 6.71, 5.56], [10.18, 0.09, 8.62], [9.38, 2.32, 9.89], [6.0, 8.86, 9.68], [6.59, 2.36, 3.12], [0.36, 0.03, 0.35], [4.72, 2.82, 0.92], [4.72, 2.69, 8.24], [2.34, 5.51, 8.18], [9.88, 5.33, 10.43], [10.66, 2.65, 3.88], [0.63, 3.57, 8.6], [0.64, 3.34, 0.53], [2.93, 3.75, 9.97], [8.3, 7.74, 3.69], [10.25, 8.33, 1.03], [10.46, 6.12, 7.18], [2.23, 1.58, 8.44], [8.97, 4.56, 5.25], [0.07, 6.83, 3.87], [7.57, 6.89, 6.58], [0.63, 7.06, 9.37], [4.24, 6.59, 3.54], [0.73, 10.03, 3.23], [2.7, 1.63, 3.23], [1.74, 9.27, 8.61], [1.01, 0.74, 5.96], [4.38, 3.67, 3.41], [7.4, 10.09, 2.65], [9.02, 1.93, 2.01], [9.28, 1.9, 6.54], [5.05, 5.8, 5.99], [4.13, 7.03, 10.13], [6.34, 1.13, 10.42], [5.41, 8.28, 1.44], [6.76, 5.21, 3.83], [5.79, 8.42, 4.22], [6.53, 3.05, 6.13], [7.31, 0.18, 7.91], [7.44, 4.12, 0.6], [9.2, 8.36, 8.82], [0.47, 8.71, 6.18], [2.38, 8.66, 0.25], [4.82, 0.13, 2.52], [8.31, 4.65, 7.84], [2.1, 5.64, 1.08], [9.15, 0.1, 4.51], [2.69, 8.4, 2.71], [1.91, 4.38, 3.61], [9.69, 4.9, 2.38], [3.58, 8.11, 7.55], [3.14, 3.46, 5.92], [2.46, 1.49, 0.38]], "Y": [[8.38, 2.18, 4.34], [9.58, 10.56, 2.13], [2.68, 3.39, 1.63], [9.44, 7.34, 5.63], [2.52, 10.45, 1.75], [2.73, 10.51, 6.97]], "Zr": [[5.7, 1.27, 7.0], [1.26, 5.13, 10.05], [9.44, 6.93, 2.11], [4.85, 1.56, 3.84], [4.26, 1.65, 10.02], [7.19, 8.6, 7.9], [1.47, 8.52, 4.24], [0.78, 1.72, 9.91], [3.41, 7.11, 1.42], [1.64, 2.28, 4.82], [6.11, 6.93, 10.61], [6.04, 3.89, 1.96], [9.91, 3.7, 7.15]]}}, "density": {"method": "The volume that VASP's r²SCAN+rVV10 gave after the learned potential's quench.", "known_error": "It was 4% from the measured density (root mean square) in 45 oxide glasses and dense films.", "g_per_cm3": 7.26}, "thermal_conductivity": {"method": "Calculated by the harmonic theory of Allen and Feldman, in r²SCAN+rVV10 without spin, by our plane-wave PAW DFT code. That relaxed the cell's atoms again at its volume, to 0.003 eV/Å, and found its force constants by perturbation theory, at 500 eV and Γ. They were interpolated to 4×4×4 wavevectors, with the long-ranged forces of the Born charges. A mode's diffusivity sums its couplings to the others by the heat flux, and we gave that sum's delta function a Gaussian's standard deviation of 1.1 meV, which is four spacings of the lower half of the modes. The modes have Bose–Einstein statistics, and the structure is frozen at every temperature. Anharmonicity, the long free paths of sound waves, any electrons' heat and a film's interfaces are left out.", "known_error": "It usually reads low, and it failed its check on films. For about 55 bulk oxide glasses at room temperature, it gave a median 0.8 of the measured value, and 0.65 to 1.1 for eight in ten. About a quarter of those were measured as diffusivities, which we multiplied by our own heat capacities. For 19 oxide and nitride films the median was 0.8 too, but that range was 0.5 to 1.6, and it predicted the changes between one laboratory's films no better than assuming none. In–Zn and In–Ga–Zn oxides read 0.45 to 0.75, and no oxide of Hf or Zr could be checked. Other temperatures are nearly unchecked, and the cold values can be much lower still, as Si₃N₄'s was at 100 K.", "at_300_k_w_per_m_k": 0.896, "along_x_y_and_z_at_300_k_w_per_m_k": [0.916, 0.86, 0.911], "by_temperature_w_per_m_k": {"100 K": 0.425, "150 K": 0.607, "200 K": 0.739, "250 K": 0.831, "300 K": 0.896, "400 K": 0.975, "500 K": 1.02, "600 K": 1.04}}, "dielectric_response": {"method": "Perturbation theory in r²SCAN+rVV10 by our DFT code, on a shifted 2×2×2 mesh, with the ions' part from the harmonic modes at Γ. One soft mode can dominate that part in a cell.", "known_error": "These weren't themselves checked against measurements. In 356 oxide cells both constants were a median 2% above those of a method in VASP, whose static constant erred by about 25% against measured oxides. That one was 1.6 to 1.8 times too high for five of nine films with much La or Zr, and only 0.4 to 0.6 of the four highest measured constants, those of Nb₂O₅, SrTa₂O₆, LaLuO₃ and a bismuth borate.", "electronic_dielectric_constant": 4.45, "static_dielectric_constant": 22.1, "mean_born_charges_e": {"Hf": 5.04, "O": -2.53, "Y": 3.92, "Zr": 5.02}}, "notes_on_the_results": {"remarks": ["3 of the 6 melts showed Bragg peaks at first, and ended amorphous only when cooled again, faster."]}, "run_times": ["r²SCAN+rVV10 relaxation, perturbation theory with a field and Allen–Feldman sums in our DFT code (99 atoms): 698 s on 16 vCPUs (AMD EPYC)."]}